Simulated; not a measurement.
{"fragment": "NH3", "formula": "H3N", "face": "Ru(10-11)", "about": "Part of a network of reactions for the thermal atomic layer deposition of Ru on itself. The slab was cut from the crystal at rev-vdW-DF2's lattice (a = 2.711, c = 4.276 Å), and is 6.5 Å thick, with its lowest 50% of atoms held. In rev-vdW-DF2 its surface energy is 10% above that of the lowest face that was tried, (0001). In rev-vdW-DF2's tests of this slab with Cl, CO and an adatom, a finer k-mesh than the energies' moved an energy of adsorption by up to 0.02 eV (1.0%), a wider cell (where the site was the same) by 0.008 eV (0.4%), and more held layers by 0.09 eV (4.8%), where the percentages are of those energies' mean size.", "method": "Plane-wave PAW DFT. rev-vdW-DF2 made the structures and vibrations, from starts that learned potentials proposed, and r²SCAN+rVV10, optB88-vdW and RPBE are single points on those structures. optB88-vdW is close kin to rev-vdW-DF2, so their agreement shows little, and RPBE has no dispersion, so it binds large fragments too weakly. A star marks what is adsorbed. Each fragment is alone in its cell on a clean face, where a film that grows is crowded and rough. Energies are electronic, with no zero-point energy unless they say so. The slab is Ru56, with its lowest 28 atoms held, in a cell of 0.93 nm² by 22.5 Å, with a dipole correction. Its k-mesh is 2×2 shifted for structures and 3×3 for energies, which are extrapolated from a Gaussian smearing of 0.2 eV. Each energy had a search for lower electronic states. rev-vdW-DF2's also tested for a magnet, and the other methods have spin only where it found one. Free molecules and solids were relaxed in rev-vdW-DF2 too, in cells and meshes of their own, and each method has one cutoff for them and the slab. Atoms count as bonded within 1.22 times the sum of their covalent radii plus 0.1 Å, and hollows of different stacking aren't told apart. Wavenumbers are with the slab held still, so by the reduced mass the stretch of a bond to one of its atoms is too low, by up to about half where that atom is much the lighter.", "search": "The learned potential PET-MAD relaxed 32 starts, which were made by docking it at random sites. It then tried 16 changes to the lowest. Another learned potential relaxed 96 more starts. DFT relaxed 2 of the proposed structures.", "known_errors": ["Against 9 binding energies of H, O and small molecules on Ru, Rh and Ir, derived from measurements, the mean absolute error was 0.33 eV (29% of the mean size) in rev-vdW-DF2, 0.49 (43%) in r²SCAN+rVV10, 0.33 (29%) in optB88-vdW and 0.29 (25%) in RPBE. In rev-vdW-DF2, all of them were too strong. RPBE's error is mostly that of NH₃ and two alkanes, which it binds too weakly or not at all. In rev-vdW-DF2, 7 differences between them of over 0.2 eV (0.61 on average) were 25% off, and 100% had the right sign. So rev-vdW-DF2 missed our pass mark (0.2 eV and 25%, with differences under 50% off and 85% right in sign). Trends between faces are barely tested. No measured case had a halogen, a precursor or a large ligand, or was on Mo or a compound.", "A random 75 early fragments were searched again, about three times as hard and from another seed. In rev-vdW-DF2 that found a state over 0.1 eV lower (3% of a mean formation energy) in 6 of them, by at most 0.8 eV. The larger ones among them had had about 50 to 65 starts on PET-MAD, where later ones have 112."], "adsorption_energy_eV": {"reaction": "NH3(g) → NH3*", "rev-vdW-DF2": -1.22, "r²SCAN+rVV10": -1.32, "optB88-vdW": -1.22, "RPBE": -0.73, "range": "0.59 eV, 53% of their mean size (0.10 eV without RPBE)", "signs": "agree"}, "desorption": {"about": "Whole, by detailed balance with an ideal gas, assuming that every collision sticks with no barrier, on 15 sites a nm². It may react sooner. The adsorbate's atoms vibrate harmonically on a rigid slab, with imaginary modes and those under 50 cm⁻¹ raised to that, which understates the entropy of what is loosely bound.", "°C": [200, 300, 400], "rev-vdW-DF2_zero_point_change_on_adsorbing_eV": 0.1, "free_energy_of_adsorption_at_10_Pa_eV": {"rev-vdW-DF2": [-0.11, 0.1, 0.31], "r²SCAN+rVV10": [-0.22, -0.01, 0.2], "optB88-vdW": [-0.11, 0.1, 0.31], "RPBE": [0.38, 0.59, 0.8]}, "log10_rate_constant_per_s": {"rev-vdW-DF2": [3.1, 5.1, 6.5], "r²SCAN+rVV10": [2.0, 4.2, 5.7], "optB88-vdW": [3.1, 5.1, 6.5], "RPBE": [8.3, 9.4, 10.2], "range": [6.3, 5.2, 4.5], "range_without_RPBE": [1.1, 0.9, 0.8]}}, "in_rev-vdW-DF2": {"bonded": "N to 1 Ru", "bonds_to_the_slab_Å": {"N1–Ru(s)": [2.19]}, "own_bonds_Å": {"N1–H2": 1.02, "N1–H3": 1.02, "N1–H4": 1.02}, "bader_charge_e": 0.14, "bader_charges_e": {"N1": -1.02, "H2": 0.39, "H3": 0.39, "H4": 0.39}, "work_function_eV": {"clean": 5.2, "with_it": 4.2}, "d_band_centre_of_the_bonded_atoms_when_clean_eV": -1.37, "largest_move_of_a_slab_atom_Å": 0.09, "wavenumbers_cm-1": "49 81 106 345 573 581 1142 1577 1584 3324 3439 3445", "poses_and_their_eV_above_it_on_the_structures_mesh": [["N to 1 Ru", 0.0], ["N to 1 Ru", 0.15]], "structure_Å": "N1 0.00 0.00 2.27; H2 -0.95 0.01 2.66; H3 0.48 -0.84 2.61; H4 0.51 0.83 2.60; Ru(s) -0.08 -0.01 0.08"}, "run_times": ["a search for a fragment's poses with the learned potential PET-MAD (60 atoms): 126 s on 16 vCPUs (Intel Xeon).", "relaxations with a learned potential, and not DFT (60 atoms): 7 s on one shared H100.", "rev-vdW-DF2 relaxation of a slab, 3 runs (56 to 60 atoms): 27 to 85 s each on 16 vCPUs (AMD EPYC).", "rev-vdW-DF2 single point on a slab, with a search for lower electronic states, 3 runs (56 to 60 atoms): 19 to 666 s each on 16 vCPUs (AMD EPYC, Intel Xeon).", "r²SCAN+rVV10 single point on a slab, with a search for lower electronic states, 2 runs (56 to 60 atoms): 134 to 159 s each on 16 vCPUs (AMD EPYC, Intel Xeon).", "optB88-vdW single point on a slab, with a search for lower electronic states, 2 runs (56 to 60 atoms): 27 to 45 s each on 16 vCPUs (AMD EPYC).", "RPBE single point on a slab, with a search for lower electronic states, 2 runs (56 to 60 atoms): 47 to 65 s each on 16 vCPUs (Intel Xeon).", "rev-vdW-DF2 force constants of an adsorbate by finite differences in the DFT code (60 atoms): 814 s on 16 vCPUs (Intel Xeon)."]}